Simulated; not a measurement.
{"formula": "C18H38N4O7", "space_group": "C2", "property": "band gap under pressure", "method": {"name": "r²SCAN+rVV10, from cells of slightly less and more volume with the shape and atoms relaxed, at 0 K", "program": "dft", "known_error": "In our tests of r²SCAN on nine mostly stiff crystals without moments, the gap's dE/d ln V was on average 1.0 eV from the measured one and its dE/dP 7 meV per GPa, though a soft crystal's error per GPa can be many times that."}, "notes": ["Its molecules, chains or layers are only weakly bound to one another, so the modulus, and any slope per GPa, is rough.", "The remaining notes are on the crystal's structure and ground state.", "In a crystal of molecules, the gap in r²SCAN+rVV10 was typically 35 to 45% narrower than by G₀W₀ in our tests."], "caution": "Some of these results are doubtful; see the notes after them.", "structure": {"cell": {"a": 31.916, "b": 6.183, "c": 5.53, "beta": 92.79}, "sites": [["C", "4c", 0.0416, 0, 0.794], ["C", "4c", 0.0782, 0.1434, 0.7308], ["C", "4c", 0.0986, 0.0655, 0.5026], ["C", "4c", 0.1016, 0.6802, 0.1697], ["C", "4c", 0.1379, 0.7708, 0.3324], ["C", "4c", 0.1665, 0.5887, 0.4325], ["C", "4c", 0.1848, 0.4352, 0.2484], ["C", "4c", 0.2099, 0.2588, 0.3835], ["C", "4c", 0.2125, 0.5522, 0.0737], ["H", "4c", 0.022, 0.5682, 0.082], ["H", "4c", 0.0147, 0.0251, 0.6674], ["H", "4c", 0.0327, 0.0383, 0.9765], ["H", "4c", 0.0346, 0.3923, 0.7625], ["H", "4c", 0.0505, 0.8306, 0.7883], ["H", "4c", 0.0631, 0.4085, 0.5087], ["H", "4c", 0.0833, 0.481, 0.7888], ["H", "4c", 0.1012, 0.1444, 0.8839], ["H", "4c", 0.1232, 0.8149, 0.6999], ["H", "4c", 0.1489, 0.4939, 0.5608], ["H", "4c", 0.1556, 0.8798, 0.2197], ["H", "4c", 0.1587, 0.3586, 0.1446], ["H", "4c", 0.1923, 0.6649, 0.5394], ["H", "4c", 0.1907, 0.1715, 0.5103], ["H", "4c", 0.1958, 0.6815, 0.9759], ["H", "4c", 0.2222, 0.1415, 0.2574], ["H", "4c", 0.2239, 0.4396, 0.9396], ["H", "4c", 0.2366, 0.3297, 0.4866], ["H", "4c", 0.2399, 0.6217, 0.1717], ["O", "2a", 0, 0.4785, 0], ["O", "4c", 0.0667, 0.6478, 0.2559], ["O", "4c", 0.0919, 0.1574, 0.3069], ["O", "4c", 0.1112, 0.641, 0.9541], ["N", "4c", 0.0636, 0.3692, 0.6904], ["N", "4c", 0.1231, 0.8912, 0.5359]], "relaxed_in": "r²SCAN+rVV10", "starting_structure": "a measured one from the Crystallography Open Database"}, "values": {"gap_slope_with_pressure_meV_per_GPa": 8.3, "gap_slope_with_log_volume_eV": -0.1, "least_direct_gap_slope_with_log_volume_eV": 0.05, "hydrostatic_bulk_modulus_GPa": 12.6}, "ground_state": {"method": "r²SCAN+rVV10", "program": "dft", "energy_above_hull_meV_per_atom": 85, "band_gap_eV": 5.18, "magnetic_order": "none"}, "notes_on_the_results": {"notes": ["With 2% less and more volume (steps of 0.02 in ln V), and the shape and atoms relaxed, the pressure changes by +0.28 and −0.23 GPa, which is a bulk modulus of 12.6 GPa. Each 1% of volume changes a by 0.52%, b by 0.34% and c by 0.13%, and the angles too.", "The r²SCAN+rVV10 gap changes by +2 meV when squeezed and by −2 meV when stretched, so dE/d ln V is −0.10 eV and dE/dP is 8.3 meV per GPa.", "The least direct gap changes by −1 meV when squeezed and by +1 meV when stretched, so its dE/d ln V is 0.05 eV and its dE/dP is −4.0 meV per GPa.", "A slope of under 1 eV in the volume is within the method's error, so even its sign is unsure.", "The remaining notes are on the crystal's structure and ground state.", "Its volume ends 7% smaller than in the measured structure from which it began. The calculation leaves out thermal and zero-point expansion."]}, "run_times": {"this_property": ["r²SCAN+rVV10 relaxation in a fixed cell, 9 runs (67 atoms, 72 k-points): from 18 s (1 step) to 2.5 min (9 steps) on 16 vCPUs, summing to 9.3 min.", "r²SCAN+rVV10 single point with band energies, 3 runs (67 atoms, 20 k-points, bands at 38 k-points): 13 to 15 s each on 16 vCPUs (AMD EPYC), summing to 42 s.", "Together these used 2.7 vCPU-hours."]}}